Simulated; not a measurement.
{"series": "Te in place of O at the dislocations of ZnO", "what_changes": "the dislocation", "about": "These values are gathered from the members' own records, and the series may have further members that aren't given here. A pair of members is compared in the methods that have both. The methods disagree on it if two put it in opposite orders, each by more than any stated margin, and it's otherwise too close to tell if one is within that margin. Signs are counted likewise. A percentage is null where the mean size is within the margin. Agreement between methods doesn't show that they're right.", "quantities": [{"quantity": "the binding energy at the best place found, with the Fermi level at mid-gap unless a note says otherwise, in eV (positive for attraction)", "methods_and_checks": ["Plane-wave PAW DFT, on periodic arrays of dislocations 1 to 4 nm apart. r²SCAN relaxed the structures, and the other methods are single points. This kind of calculation missed its small check against measurements. In Si, r²SCAN binds neutral O 44% and neutral B 90% more strongly than measured, and neutral Au 53% more weakly, though measurements average over sites. A weaker check of sites, mostly against images of nitride alloys, passed with 9 of 10: in eight cases in GaN, AlN and diamond (four from one experiment) r²SCAN puts the solute on the observed side of the core, as its size alone would, and in GaN it picks the dislocation that gathers more Al, but not the one that gathers more Mg. Binding energies in other hosts, and the charge levels, are unchecked."], "members": [{"member": "perfect basal screw dislocation (shuffle set)", "note": "Its charge is +2 at the core and 0 in the perfect crystal. Its record lists doubts.", "r²SCAN": 0.59, "HSE06": 1.2, "dielectric-dependent r²SCAN hybrid": 1.16}, {"member": "threading edge (a-type) dislocation (8 ring)", "note": "Its record lists doubts.", "r²SCAN": 2.32, "HSE06": 2.53, "dielectric-dependent r²SCAN hybrid": 2.78}, {"member": "threading screw (c-type) dislocation", "note": "Its charge is +2 at the core and 0 in the perfect crystal.", "r²SCAN": 3.4, "HSE06": 4.05, "dielectric-dependent r²SCAN hybrid": 3.99}, {"member": "threading mixed (a+c) dislocation", "note": "Its charge is +2 at the core and 0 in the perfect crystal. Its record lists doubts."}]}]}